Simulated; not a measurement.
{"formula": "AgBSe2", "space_group": "Cm", "property": "relaxed structure and formation energy", "method": {"name": "r²SCAN+rVV10", "program": "dft"}, "notes": ["The hull is built from a list of measured and predicted phases of these elements, in the same method. Most of those were relaxed by a learned potential and then loosely by DFT, which in a few left the potential's cell as it was.", "In our tests the cohesive energies of 22 transition metals missed by 0.4 eV per atom on average, and a compound carries its elements' errors in proportion.", "A label such as Se1 counts that element's sites, in the structure's order.", "The formation energy is relative to fcc Ag, α-rhombohedral B and trigonal Se.", "r²SCAN+rVV10 puts Cu's and Ag's filled d levels too high, so such a compound's gap is typically 0.6 to 1.1 eV too narrow, and can close."], "structure": {"cell": {"a": 8.932, "b": 10.663, "c": 4.495, "beta": 119.1}, "sites": [["Ag", "4b", 0, 0.2708, 0], ["B", "4b", 0.1223, 0.112, 0.7381], ["Se", "2a", 0.2894, 0, 0.1037], ["Se", "2a", 0.9365, 0, 0.4234], ["Se", "4b", 0.1708, 0.2839, 0.6652]], "relaxed_in": "r²SCAN+rVV10", "before_relaxation": {"source": "a calculated one from the Alexandria database", "space_group": "Cm", "cell": {"a": 9.125, "b": 12.144, "c": 4.57, "beta": 119.07}, "sites": [["Ag", "4b", 0, 0.2414, 0], ["B", "4b", 0.1386, 0.0982, 0.7455], ["Se", "2a", 0.3097, 0, 0.0899], ["Se", "2a", 0.9492, 0, 0.4508], ["Se", "4b", 0.1685, 0.2527, 0.6627]]}}, "values": {"formation_energy_eV_per_atom": -0.05, "energy_above_hull_meV_per_atom": 122, "cohesive_energy_eV_per_atom": 3.77, "band_gap_eV": 1.23, "gap_is_direct": true, "least_direct_gap_eV": 1.23, "density_g_per_cm3": 4.91, "volume_Å3_per_atom": 23.38, "magnetic_order": "none", "dimensions_of_bonding": 3, "is_polar": true, "nearest_neighbours_Å": {"B–Se": 1.95, "Ag–B": 2.59}, "neighbours": {"Ag": "1 B at 2.59 Å and 4 Se (2 at 2.62, 1 at 2.64 and 1 at 3.25 Å) [1 more B at 3.24 Å]", "B": "3 Se (1 at 1.95, 1 at 1.97 and 1 at 1.99 Å) and 1 Ag at 2.59 Å", "Se1": "2 B at 1.99 Å (74° apart) and 2 Ag at 3.25 Å", "Se2": "2 B at 1.97 Å (74° apart)", "Se3": "1 B at 1.95 Å and 3 Ag (2 at 2.62 and 1 at 2.64 Å)"}, "lowest_mixture_of_other_formulas": [{"formula": "BSe", "space_group": "C2/m", "share_of_atoms": 0.5, "formation_energy_eV_per_atom": -0.238, "structure_is_from": "our own calculations"}, {"formula": "AgSe2", "space_group": "Pa-3", "share_of_atoms": 0.25, "formation_energy_eV_per_atom": -0.088, "structure_is_by_analogy": true}, {"formula": "Ag2Se", "space_group": "P2_12_12_1", "share_of_atoms": 0.25, "formation_energy_eV_per_atom": -0.125, "structure_is_from": "the Materials Project"}], "energy_above_that_mixture_meV_per_atom": 122}, "notes_on_the_results": {"notes": ["DFT reaches this structure both by itself and after a learned potential has taken the relaxation's first steps. No distortion of lower symmetry was looked for, except any that an order of spins or orbitals brings, so the crystal may be unstable against one.", "Through its 4 Se, Ag shares an edge with 1 B, and corners with 7 Ag (Ag–Se–Ag 97 to 121°) and 3 B. Through its 3 Se, B shares edges with 1 Ag and 1 B, and corners with 3 Ag.", "Another structure of this formula, one built by analogy with a form of CuBSe₂, in space group I-42d, lies 76 meV per atom below the crystal. That structure has a formation energy of −0.127 eV per atom and 18.8 Å³ per atom, and is listed with 8 atoms in its primitive cell. On its own mesh of k-points, that structure's gap is 2.0 eV in r²SCAN+rVV10.", "No moments survive from a start with parallel spins.", "The band gap is direct, at Γ."], "on_the_method": {"known_error": "On compounds with a large volume per atom in our tests, it missed measured formation enthalpies by 0.06 eV per atom and volumes by 1.7% on average. Its competing phases and elements may have used any of our builds. Put on one zero, their energies agreed within 0.13 meV per atom in nine of ten, but about one magnetic run in fifty ended in another state."}}, "run_times": {"relaxation_and_ground_state": ["The learned potential PET-MAD, first guess at the structure, which DFT may not use (8 atoms): 11 s on 4 vCPUs (Intel Xeon).", "r²SCAN+rVV10 single point, 3 runs (8 atoms): from 16 s (45 k-points, spin-polarised) to 18 s (216 k-points) on 4 vCPUs (AMD EPYC), summing to 51 s.", "r²SCAN+rVV10 relaxation, 4 runs (8 atoms, 45 k-points): from 9 s (2 steps) to 31 s (10 steps) on 4 vCPUs (AMD EPYC), summing to 72 s.", "r²SCAN+rVV10 single point with band energies (8 atoms, 45 k-points, bands at 104 k-points): 9 s on 16 vCPUs (AMD EPYC).", "r²SCAN+rVV10 single point with band energies (8 atoms, 45 k-points, bands at 5 k-points): 9 s on 4 vCPUs (AMD EPYC).", "Together these used 12 vCPU-minutes."]}}